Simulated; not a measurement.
{"formula": "PrNdN2", "space_group": "R-3m", "property": "relaxed structure and formation energy", "method": {"name": "r²SCAN", "program": "our DFT code", "known_error": "On compounds of trivalent lanthanides with 4f in the core in our tests, it missed measured volumes by 1.5% and five formation enthalpies by 0.1 eV per atom on average. Its competing phases and elements may have used any of our builds. Put on one zero, their energies agreed within 0.13 meV per atom in nine of ten, but about one magnetic run in fifty ended in another state."}, "notes": ["A learned potential took the relaxation's first steps, and DFT finished it. No distortion of lower symmetry was looked for, except any that an order of spins or orbitals brings, so the crystal may be unstable against one.", "The hull is built from a list of measured and predicted phases of these elements, in the same method. Most of those were relaxed by a learned potential and then loosely by DFT, which in a few left the potential's cell as it was.", "Our list of phases has no other structure of this formula, so none was compared.", "Pr and Nd are calculated as trivalent, with their 4f electrons held in the core, so those moments and levels are left out. Their PAW files are pslibrary's, regenerated with an added f projector that was set by agreement with VASP.", "Holding 4f in the core leaves false steps in formation energy from one lanthanide to the next. The energy above the hull mostly cancels these steps. A frozen 4f shell overstates the lanthanides' contraction. In our r²SCAN tests against measured cells, insulators' volumes were typically 2% too large with Pr or Nd and 1 to 2% too small with Dy to Tm, against 0.5% too large with Y, La or Lu."], "caution": "Some of these results are doubtful; see the notes after them.", "values": {"formation_energy_eV_per_atom": -1.545, "energy_above_hull_meV_per_atom": 2, "band_gap_eV": 0.11, "gap_is_direct": false, "least_direct_gap_eV": 0.19, "density_g_per_cm3": 7.45, "volume_Å3_per_atom": 17.44, "magnetic_order_without_4f_moments": "none", "dimensions_of_bonding": 3, "is_polar": false, "nearest_neighbours_Å": {"Nd–N": 2.58, "Pr–N": 2.6}, "neighbours": {"Pr": "6 N at 2.60 Å, 6 Nd at 3.67 Å and 6 Pr at 3.67 Å [PrN₆ octahedron]", "Nd": "6 N at 2.58 Å, 6 Pr at 3.67 Å and 6 Nd at 3.67 Å [NdN₆ octahedron]", "N": "3 Nd at 2.58 Å and 3 Pr at 2.60 Å"}, "lowest_mixture_of_other_formulas": [{"formula": "Pr4NdN5", "space_group": "I4", "share_of_atoms": 0.5, "formation_energy_eV_per_atom": -1.519, "structure_is_from": "Alexandria"}, {"formula": "PrNd4N5", "space_group": "I4", "share_of_atoms": 0.5, "formation_energy_eV_per_atom": -1.573, "structure_is_from": "Alexandria"}], "energy_above_that_mixture_meV_per_atom": 2}, "structure": {"cell": {"a": 3.668, "c": 17.965}, "sites": [["Pr", "3a", 0, 0, 0], ["Nd", "3b", 0, 0, 0.5], ["N", "6c", 0, 0, 0.2491]], "relaxed_in": "r²SCAN", "before_relaxation": {"source": "a calculated one from the Alexandria database", "space_group": "R-3m", "cell": {"a": 3.672, "c": 17.985}, "sites": [["Pr", "3a", 0, 0, 0], ["Nd", "3b", 0, 0, 0.5], ["N", "6c", 0, 0, 0.2492]]}}, "notes_on_the_results": {"notes": ["With a gap as narrow as this crystal's, r²SCAN can put the wrong valley lowest, as it does in Ge.", "Through its 6 N, Pr shares edges with 6 Pr and 6 Nd, and corners with 6 Nd. Through its 6 N, Nd shares edges with 6 Pr and 6 Nd, and corners with 6 Pr.", "The formation energy is relative to double hcp Pr, double hcp Nd and N₂ molecules.", "The relaxed crystal is itself among the listed phases, one built by analogy with a form of CeNdN₂.", "No moments survive from a start with parallel spins.", "The band gap is indirect, from Γ to the zone-boundary point k = (0, 0.5, 1). The least direct gap lies at the zone-boundary point k = (0, 0.5, 1). Here k is in the reciprocal axes of the conventional cell.", "In r²SCAN, a gap as narrow as this crystal's is often half the real one, or less."]}, "run_times": {"relaxation_and_ground_state": ["The learned potential PET-OMat, first guess at the structure, which DFT may not use (4 atoms): 12 s on 4 vCPUs (Intel Xeon).", "Our DFT code, r²SCAN single point, 5 runs (4 atoms): from 4 s (196 k-points, light settings) to 8 s (784 k-points) on 4 vCPUs (Intel Xeon), summing to 32 s.", "Our DFT code, r²SCAN relaxation (4 atoms, 256 k-points, 5 steps): 9 s on 4 vCPUs (Intel Xeon).", "Our DFT code, r²SCAN single point with band energies, 3 runs (4 atoms, 338 k-points): from 5 s (bands at 6 k-points) to 9 s (bands at 180 k-points) on 4 vCPUs (Intel Xeon), summing to 20 s.", "Together these used 4.9 vCPU-minutes."]}}